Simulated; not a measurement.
{"formula": "YVO4", "space_group": "I4_1/amd", "property": "an insulator's quasiparticle gap, as photoemission measures it", "method": {"name": "G₀W₀, starting from the crystal as relaxed in r²SCAN", "program": "dft", "settings": {"start": "PBE"}, "as_run": ["G₀W₀ from PBE, by the DFT code, on the structure that r²SCAN relaxed in the DFT code, with the screening's full dependence on frequency and without spin–orbit coupling or phonons."], "by_quantity": ["band gap, least direct gap: G₀W₀ from PBE"], "in_general": "One step of many-body perturbation theory corrects a starting functional's band edges for screened exchange and correlation. Excitons, phonons and spin–orbit coupling, which usually lower absorption edges, are left out. Started from r²SCAN it averaged 0.1 eV above 24 simple solids' measured gaps, and started from HSE06 0.3, scattering by 0.2. Those tests extrapolated the basis, where this calculation takes the DFT code's correction for it, and their errors needn't hold where compact d or f levels form a band edge. The DFT code calculates the quasiparticle levels. Our own scripts extrapolate them in k-points, apply the DFT code's correction for the incomplete basis, interpolate the corrections onto the crystal's denser bands, and for heavy atoms may estimate spin–orbit coupling from its effect in r²SCAN.", "caveats": ["One step of GW depends on its start. From PBE it usually leaves gaps too narrow, most with shallow filled d levels, or where it more than doubles PBE's gap."]}, "notes": ["G₀W₀ from PBE, by the DFT code, on the structure that r²SCAN relaxed in the DFT code, with the screening's full dependence on frequency and without spin–orbit coupling or phonons."], "caution": "Some of these results are doubtful; see the notes after them.", "structure": {"origin_choice": 2, "cell": {"a": 7.129, "c": 6.284}, "sites": [["Y", "4a", 0, 0.75, 0.125], ["V", "4b", 0, 0.25, 0.375], ["O", "16h", 0, 0.066, 0.2014]], "relaxed_in": "r²SCAN", "starting_structure": "a measured one from the Crystallography Open Database"}, "values": {"band_gap_by_G₀W₀_from_PBE_in_eV": 4.96, "least_direct_gap_by_G₀W₀_from_PBE_in_eV": 4.96, "excess_of_the_least_direct_gap_over_the_band_gap_by_G₀W₀_from_PBE_in_eV": 0}, "notes_on_the_results": {"notes": ["Band gap by G₀W₀: 4.96 eV, direct, at Γ. Other k-points, in another valley or along a flat band, lie so near an edge in energy that whether the gap is direct is too close to tell. Taken at face value, the valence band is 0.01 eV lower at a point near k = (0, 0, 0.25) than at Γ. Here k is in the reciprocal axes of the conventional cell.", "In PBE, G₀W₀'s two edge states lie 2.97 eV apart. With bare exact exchange in place of PBE's exchange and correlation they would lie 15.4 eV apart, so screening takes back 10.5 eV. The quasiparticles' weights Z are 0.74 at the top and 0.76 at the bottom.", "Convergence: 64 k-points, with the screening and the empty bands cut off at 100 eV, give an unconverged 5.19 eV between the final edge states. Extrapolating the mesh, from 32 and 64 points, changes that by 0.00 eV. The DFT code's own correction for the incomplete basis, taken from two further runs on that finer mesh, one without it and one with it and with the program's own choice of bands and screening cutoff, changes those states' separation by −0.22 eV. The numerical error is about ±0.25 eV, mostly from the basis. That error's share from the basis isn't measured for this crystal, but is taken as 40% of the correction, and at least 0.25 eV.", "The compact d levels of V converge very slowly with the basis in GW, so where they form a band edge, the gap rests on the DFT code's correction for that basis, and may be off by a few tenths of an eV. But its accuracy isn't established for V, where the error may be larger. Spin–orbit coupling changes r²SCAN's gap by under 0.02 eV."], "on_the_method": {"caveats": ["The compact d levels of V converge very slowly with the basis in GW, so where they form a band edge, the gap rests on the DFT code's correction for that basis, and may be off by a few tenths of an eV. But its accuracy isn't established for V, where the error may be larger.", "The numerical error is about ±0.25 eV, mostly from the basis. That error's share from the basis isn't measured for this crystal, but is taken as 40% of the correction, and at least 0.25 eV."], "uncertainty_of_the_calculation": {"band gap": "0.25 eV"}}}, "run_times": {"this_calculation": ["G₀W₀@PBE quasiparticle energies with their ground state (12 atoms, 32 k-points, 411 bands, 100 eV screening cutoff): 2.7 min on 4 vCPUs (AMD EPYC).", "G₀W₀@PBE quasiparticle energies with their ground state (12 atoms, 4×4×4 k-mesh, 411 bands, 100 eV screening cutoff): 5.2 min on 16 vCPUs (AMD EPYC).", "G₀W₀@PBE quasiparticle energies without the basis correction, with their ground state (12 atoms, 4×4×4 k-mesh, 411 bands, 100 eV screening cutoff): 2.1 min on 4 vCPUs (Intel Xeon).", "G₀W₀@PBE quasiparticle energies with the basis correction, with their ground state (12 atoms, 4×4×4 k-mesh, 300 bands, 100 eV screening cutoff): 2.2 min on 4 vCPUs (Intel Xeon).", "r²SCAN single point with band energies, 2 runs (12 atoms, 4×4×4 k-mesh): 3 s (bands at 1 k-point) and 4 s (bands at 10 k-points) on 4 vCPUs (AMD EPYC).", "r²SCAN+SOC single point with band energies (12 atoms, 4×4×4 k-mesh, with a search for the band edges over many further k-points): 26 s on 16 vCPUs (AMD EPYC).", "Together these used 2.0 vCPU-hours."]}}